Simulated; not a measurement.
{"formula": "Tb2SiCl2", "space_group": "P-3m1", "property": "point defect", "of": {"defect": "Cl vacancy"}, "method": {"name": "HSE06 supercell at one k-point, with the atoms held where r²SCAN+rVV10 left them after a search in PBEsol, and corrected for its size", "program": "VASP 6.6.1, with our DFT code for the band gap and the permittivities, and pydefect 0.10.1 for the correction", "known_error": "Seven anion vacancies' levels were 0.5 eV from measured ones on average; those tests had no host whose gap r²SCAN closes."}, "notes": ["A shallow level's depth isn't the hybrid's own, since the model takes its mass and permittivity from the study in r²SCAN.", "The remaining notes are on the crystal's structure and ground state.", "Tb is calculated as trivalent, with its 4f electrons held in the core, so their moment and levels are left out. Its PAW file is pslibrary's, regenerated with an added f projector that was set by agreement with VASP."], "caution": "Some of these results are doubtful; see the notes after them.", "structure": {"cell": {"a": 4.056, "c": 9.167}, "sites": [["Tb", "2d", "1/3", "2/3", 0.1772], ["Si", "1a", 0, 0, 0], ["Cl", "2d", "1/3", "2/3", 0.6533]], "relaxed_in": "r²SCAN+rVV10", "starting_structure": "a calculated one from the Open Quantum Materials Database"}, "values": {"host_band_gap_eV": 0.19, "stable_charges": [1, 0], "transition_levels": [{"charges": "+1/0", "above_valence_band_eV": 0.19, "below_conduction_band_eV": 0.0, "kind": "shallow donor"}]}, "ground_state": {"method": "r²SCAN+rVV10", "program": "our DFT code", "energy_above_hull_meV_per_atom": 0, "magnetic_order_without_4f_moments": "none"}, "notes_on_the_results": {"notes": ["Charges from +1 to −1 were calculated, in a supercell of 50 atoms whose images lie 10.7 Å apart. There, at one mean-value k-point, away from Γ, VASP relaxed five defect structures with PBEsol, and then, with r²SCAN+rVV10, the best at each charge that the defect held. A relaxation stops, often at its first step in the second functional, once it is predicted to gain under 4 meV more in the first or 8 meV in the second, and that gain is counted. One that runs out of steps may have up to 50 meV left. The size correction (after Kumagai and Oba) uses a static permittivity of 6 to 36 by axis, from our DFT code's perturbation theory with r²SCAN. That functional gives this crystal next to no gap, so the permittivity is a rough one, from a coarse k-mesh that avoids the points of high symmetry.", "VASP then ran HSE06 on two of the defect's structures and on the perfect cell, with the atoms held. Those are the states that were stable in r²SCAN or might become so, and the hybrid hasn't tested any other charge. The valence-band top is the perfect cell's highest level, moved by r²SCAN's step from its k-point to the true top, and the gap of 0.2 eV is HSE06's by our DFT code. The 4f electrons of Tb are held in the core, so any band edge, level or trapping that they would bring is left out.", "As the Fermi level rises through the gap, the defect's charge goes from +1 to 0. (+1/0) is shallow: no deeper state of its electron was found, and a hydrogen-like model with a calculated band mass of 0.25 free-electron masses binds it by under 0.01 eV. No negative state was found to be stable in the gap.", "Counting from the valence-band top, the study from r²SCAN+rVV10's energies, in the same gap, has (+1/0) shallow, under 0.01 eV from the conduction-band bottom by a hydrogen-like model.", "At a charge of +1, its 3 nearest Tb (at first 2.81 Å away) move about 0.15 Å outwards.", "In HSE06 some of the charge is in a band at a charge of 0, so that state is left out.", "These further numbers aren't settled. A state at a charge of 0 isn't counted, since some of the charge is in a band. If it is counted, then by HSE06's own states, at +1 and 0, (+1/0) lies 0.36 eV inside the conduction band. The energy of so spread an electron depends on the cell. At its one k-point, the perfect crystal's lowest empty level lies 0.59 eV above the conduction-band bottom, and the electron gains up to 0.10 eV by exchange with itself.", "With so narrow a gap in r²SCAN the bands are far from parabolic, so the band mass is rough, and so is a shallow level's depth.", "In r²SCAN+rVV10 the crystal's bands meet or nearly do, so its step to the valence-band top is rough.", "The remaining notes are on the crystal's structure and ground state.", "The ground state's bands, in r²SCAN+rVV10, touch or overlap only slightly, and that functional can close a real gap."]}, "run_times": {"this_property": ["Our DFT code, r²SCAN single point, 2 runs (5 atoms): 5 s (72 k-points) and 11 s (882 k-points) on 4 vCPUs (Intel Xeon).", "Our DFT code, r²SCAN single point with band energies, 3 runs (5 atoms): from 5 s (196 k-points, bands at 4 k-points) to 18 s (450 k-points, bands at 207 k-points) on 4 vCPUs (Intel Xeon), summing to 30 s.", "Our DFT code, r²SCAN single point with band energies (5 atoms, 450 k-points, bands at 640 k-points): 15 s on 16 vCPUs (Intel Xeon).", "Our DFT code, HSE06 single point (5 atoms, 144 k-points): 20 s on 16 vCPUs (Intel Xeon).", "Our DFT code, HSE06 single point with band energies (5 atoms, 144 k-points, bands at 6 k-points): 51 s on 16 vCPUs (Intel Xeon).", "Our DFT code, r²SCAN DFPT permittivity and Born charges with their ground state (5 atoms, 81 k-points): 1.9 min on 4 vCPUs (Intel Xeon).", "Our DFT code, r²SCAN DFPT Γ-point phonons with their ground state (5 atoms, 81 k-points): 2.8 min on 4 vCPUs (Intel Xeon).", "pydefect, finite-size charge corrections, 5 runs: 2 to 4 s each on 4 vCPUs, summing to 12 s.", "Its runs, timed or not, include those on the perfect crystal, and the semilocal search for the defect's structures."]}}